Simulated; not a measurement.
{"formula": "La3Co2Ga3", "space_group": "C2/m", "property": "optical response and colour of a metal", "method": {"name": "r²SCAN", "program": "dft", "known_error": "In our tests on 21 metals, its reflectance near 633 nm missed the measured one by 4 percentage points in the median, but by 19 to 28 in copper, TiN and AuAl₂, and in an earlier test by 38 in VN."}, "notes": ["The spectrum is that of independent particles, without local fields or spin–orbit coupling. The free electrons' damping isn't calculated, but taken as 0.1 eV. The transitions between bands are smeared by 0.1 eV, and their lifetimes, which would smooth peaks and dips, are left out.", "A reflectance is a flat surface's at normal incidence, and the colour is that of its mirror reflection in daylight. They and ε are means over polarisations. The film is free-standing and has that mean ε, and the sunlight is AM1.5G. The sphere is far smaller than the wavelength, and a value for a range is a mean over photon energy.", "r²SCAN misplaces the f levels of La, so the transitions from or to them are unreliable.", "The lowest plasmon is taken as the first energy at which ε₁ rises through zero with an ε₂ under 2, or under 5 if that zero is sharp. The strongest peak of energy loss can lie far higher. Over 8 eV ε₁ often grazes zero, so the plasmon can be many eV wide, and another zero could have counted. Its energy hasn't been tested against measurement.", "The remaining notes are on the crystal's structure and ground state.", "r²SCAN puts the magnetic metals Cr, Fe and Co too low in energy beside many of their compounds, so one that has been made can seem unstable, most of all where that element is among its competing phases."], "structure": {"cell": {"a": 16.261, "b": 4.374, "c": 4.996, "beta": 100.14}, "sites": [["La", "2a", 0, 0, 0], ["La", "4i", 0.1623, 0, 0.5678], ["Co", "4i", 0.2098, 0, 0.0677], ["Ga", "2d", 0, 0.5, 0.5], ["Ga", "4i", 0.3521, 0, 0.9514]], "relaxed_in": "r²SCAN", "starting_structure": "a calculated one from the Open Quantum Materials Database"}, "values": {"unscreened_plasma_energy_of_free_electrons_eV": 2.67, "least_unscreened_plasma_energy_over_polarisations_eV": 2.32, "polarisation_of_plasmon_and_onset": "in the direction in which the crystal conducts best", "lowest_plasmon_eV": 12.97, "interband_onset_eV": null, "reflectance_percent": {"450 nm": 56, "550 nm": 52, "633 nm": 54, "650 nm": 55}, "permittivity_at_633_nm": {"ε1": -0.38, "ε2": 21}, "interband_ε2": {"0.5 eV": 57, "0.75 eV": 49, "1 eV": 37, "1.25 eV": 30, "1.5 eV": 27, "2 eV": 20, "3 eV": 15, "5 eV": 7.3}, "plasmonic_quality_−ε1/ε2_at_633_nm": 0.02, "colour_CIELAB": {"L*": 78, "a*": 2, "b*": -2, "C*": 3}, "sunlight_absorbed_by_an_opaque_piece_percent": 43, "daylight_through_a_10_nm_film_percent": 22, "width_of_hyperbolic_range_eV": 0.0, "absorption_of_a_small_sphere_in_water_um2_per_um3": {"400 to 700 nm": 14, "700 to 1350 nm": 5.0}, "mean_interband_ε2_from_800_to_2500_nm": 39}, "ground_state": {"method": "r²SCAN", "program": "dft", "energy_above_hull_meV_per_atom": 60, "magnetic_order": "none"}, "notes_on_the_results": {"notes": ["The free electrons' plasma energy is 2.67 eV (3.0 at 36° from a, 2.7 at 46° from c and 2.3 along b). The plasmon is given for light polarised in the direction in which the crystal conducts best. That polarisation's ε₁ first rises through zero at 0.34 eV, but with an ε₂ of 86 that is too damped to count as a plasmon. The lowest zero that is sharp, or has little loss, is the plasmon at 12.97 eV.", "For light polarised in the direction in which the crystal conducts best, the ε₂ of the transitions between bands is already over 1 at 0.3 eV, the lowest energy that is looked at, so no onset is given. A clear window, in which it stays under 1 just above the plasmon, is looked for only where the plasmon lies under 5 eV.", "At 633 nm, by axis, ε is −2.6 + 24i at 17° from c, −0.68 + 21i at 27° from a and 2.2 + 17i along b. Depending on the polarisation, the reflectance runs from 49 to 59%, a contrast of 9 points by the unrounded values.", "The absorption of a small sphere of it in water has no strong, clear peak between 0.5 and 5 eV, but rises to 72 μm² per μm³ by 5 eV. The sphere's plasmon needs ε₁ near −3.5 and a small ε₂.", "From 1.64 eV to 2.65 eV, ε₁ is negative for one polarisation and positive for another, and that is the widest of several such stretches. But to count as hyperbolic it has to be larger in size than ε₂ in both, and no such range is 0.05 eV wide. Within that stretch it comes nearest at 1.81 eV, where ε is −4.0 + 29i at 14° from c and 2.7 + 19i along b."]}, "run_times": {"this_property": ["r²SCAN single point with independent-particle optics (8 atoms, 405 k-points, 150 bands, k·p interpolation between the k-points): 2.5 min on 4 vCPUs (AMD EPYC)."]}}